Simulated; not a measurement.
{"material": "a (001) superlattice of perovskite SrTiO₃ and BaTiO₃, with 1 and 1 planes of cations in turn, stress-free", "wanted": "its permittivity, soft modes and gap, as a capacitor's dielectric", "series": ["a (001) superlattice of perovskite SrTiO₃ and another oxide, with 1 and 1 planes of cations in turn, stress-free: that oxide changes", "a (hkl) superlattice of perovskite SrTiO₃ and BaTiO₃, with 1 and 1 planes of cations in turn, stress-free: the layers' plane changes", "a (001) superlattice of perovskite SrTiO₃ and BaTiO₃, stress-free: the number of planes of each changes"], "method": "Plane-wave PAW DFT in VASP 6.6.1 (a patched build, r10), at 0 K and without spin, in a neutral periodic cell, Sr₄Ba₄Ti₈O₂₄. It has a cutoff of 600 eV, mostly the GW potentials, a correction for Pulay stress, and 8 k-points, moved a quarter of a step off Γ. The learned potential PET-MAD searched for distortions from 34 shaken starts, and PBEsol relaxed its lowest minimum. Each functional relaxed the atoms and the lattice itself, and went on downhill wherever a vibration at Γ was unstable, alone or with a strain, whose stiffness was taken from the learned potential. So only distortions with this cell's period were tried. Force constants are by central differences: along all 117 directions in PBEsol, and along the soft and polar ones (13 in r²SCAN+rVV10 and 14 in the LDA) in the others, with PBEsol's between the rest. Optical permittivities and Born charges are by perturbation theory, which VASP doesn't have for meta-GGAs. So each permittivity that is labelled r²SCAN+rVV10 has that functional's structure and forces, but PBEsol's optical part and Born charges on that structure. For fields of 1 MV/cm, the atoms are relaxed at fixed strain under the field's forces on their zero-field Born charges, with the symmetry that the field leaves. Gaps are on a finer mesh through Γ. A hybrid's is for the r²SCAN+rVV10 structure, as PBEsol's gap there plus the hybrid's change from it on a coarse mesh. The dielectric-dependent hybrid is PBE0 with its share of exact exchange set to 1 over PBEsol's mean optical permittivity there.", "definitions": "Permittivities are relative and at fixed strain, for one domain with classical ions at 0 K, and have no part from moving walls, hopping defects or carriers. a, b and c are the conventional axes of the ideal perovskite structure, as this cell deforms them. Where it shears them, values along a, b and c are along the three perpendicular directions that lie nearest to them. A mean is a third of the trace. A numerical range is for every force constant being 0.1 eV/Å² stiffer or softer, and a permittivity is given as over a value where a direction that carries a dipole is too flat to resolve. The permittivity between two fields is the change in electric displacement over the change in field, each applied to the relaxed cell. An axis's soft mode is the lowest transverse vibration that gives at least a tenth of the ions' permittivity along it, or else the one that gives most. Where several give about a tenth, a slight change in the forces can change which that is. A negative frequency is an imaginary one. A polar distortion is one that allows a polarisation which the ions on their ideal sites wouldn't, and may be only a dopant's off-centring. Shifts are from the nearest ideal sites, less the anions' mean shift. Their polarisation has no part from the electrons, and includes that of the atoms that move around a dopant or vacancy, which isn't ferroelectricity. Space groups hold within 0.012 Å, and coordinations are Hoppe's effective ones. A cell's framework is the bonds of the cations on Ti's sites, up to 1.3 times each one's mean length. The cell counts as its phase while it keeps most of the ideal framework's bonds, gains few others, and keeps roughly its shape, so it may be tilted, distorted, or rebuilt around a dopant.", "known_errors": ["Against measurements, where the first method is judged by marks that were set beforehand. In these checks alone, a cell with any polar distortion counts as having a 1/ε of 0, since none of the measured crystals is ferroelectric.", "1/ε of titanates and KTaO₃ at room temperature, in r²SCAN+rVV10, PBEsol and the LDA: 5 values are off by a mean 46%, 61% and 32%, or with signs −43%, −61% and −12% (mark 20%). That misses. Scored again afterwards, with each polar cell's own permittivity: 5 values are off by a mean 36%, 42% and 32%, or with signs −33%, −41% and −12%.", "1/ε of rutile, titanates and BaZrO₃ under 50 K, in r²SCAN+rVV10, PBEsol and the LDA: 6 values are off by a mean 32%, 49% and 31%, or with signs −27%, −49% and −2.7% (mark 20%). That misses.", "1/ε between undoped oxides or their axes, in r²SCAN+rVV10, PBEsol and the LDA: 20 changes are off by 23%, 24% and 26% of their mean size (mark 50%); the sign is right in 20, 20 and 20 of 20 (mark 80%). That passes. Scored again afterwards, with each polar cell's own permittivity: 20 changes are off by 24%, 26% and 26% of their mean size; the sign is right in 20, 19 and 20 of 20.", "Whether a crystal, alloy or strained film is ferroelectric when cold, in r²SCAN+rVV10, PBEsol and the LDA: it's right in 17, 15 and 17 of 19 (mark 80%). That passes.", "SrTiO₃'s permittivity between ±1 MV/cm at room temperature, from a fit that is probably extrapolated, and which of two directions in rutile a field lowers more, in r²SCAN+rVV10, PBEsol and the LDA: 1 value is off by 39%, 54% and 17%, or with signs 39%, 54% and 17% (mark 30%); the sign is right in 1, 1 and 1 of 1 (mark 100%). That misses.", "Undoped oxides' soft modes at room temperature, in r²SCAN+rVV10, PBEsol and the LDA: 11 values are off by a mean 17%, 27% and 15%, or with signs −14%, −27% and −9% (mark 15%). That misses.", "Undoped oxides' lattice constants at room temperature, in r²SCAN+rVV10, PBEsol and the LDA: 12 values are off by a mean 0.2%, 0.3% and 1.2%, or with signs −0.2%, −0.3% and −1.2% (mark 0.5%). That passes.", "Undoped oxides' optical permittivity, which for the first method is PBEsol's on its structure, in r²SCAN+rVV10, PBEsol and the LDA: 7 values are off by a mean 15%, 16% and 15%, or with signs 15%, 16% and 15% (mark 10%). That misses.", "Undoped oxides' gaps, mostly optical ones, in HSE06, the dielectric-dependent hybrid, r²SCAN+rVV10, PBEsol and the LDA: 18 values are off by a mean 8%, 6%, 29%, 42% and 40%, or with signs −2.6%, 3.0%, −29%, −42% and −40% (mark 10%); 11 changes are off by 38%, 20%, 38%, 48% and 43% of their mean size (mark 50%); the sign is right in 10, 11, 10, 9 and 10 of 11 (mark 80%). That passes.", "No superlattice has a check against measurements.", "Undoped SrTiO₃ is slightly ferroelectric here in r²SCAN+rVV10 and PBEsol, but not in the LDA, so a change that undoes this can raise its permittivity. The real crystal isn't polar even when cold, because of its ions' quantum motion, which is left out here.", "A ferroelectric cell's permittivity is that of one frozen domain. So a dopant or strain that makes it more polar can lower it here, and yet raise it at room temperature, by bringing the Curie point nearer. No such permittivity has a check against measurements.", "A finer k-mesh moved a soft mode's force constant by up to 0.1 eV/Å² in rutile, anatase and SrTiO₃, which is about 3% of a permittivity of 100, and 30% of one of 1,000. Equivalent axes can differ by as much. Four cases were repeated whole on finer meshes, which moved their gaps by under 1%.", "In the first 63 repeats in Quantum ESPRESSO, with other potentials, PBEsol's 1/ε differed by a median 3%. Soft crystals differed more: KTaO₃'s permittivity was about 330 here and 2,500 there, and BaO's 109 and 75.", "The learned potential slightly favours polar forms. Of the first 135 cells that were searched again from another seed, two ended lower, by 1 and 4 meV per formula unit. "], "doubts": ["Some of these results are doubtful; see the notes after them."], "static_permittivity_normal_to_the_layers": {"r²SCAN+rVV10": 102, "PBEsol": 129, "LDA": 281}, "static_permittivity_along_a_b_c": {"r²SCAN+rVV10": [109, 109, 102], "PBEsol": [105, 105, 129], "LDA": [201, 201, 281]}, "mean_static_permittivity": {"r²SCAN+rVV10": 107, "PBEsol": 113, "LDA": 228}, "principal_static_permittivities": {"r²SCAN+rVV10": [60.3, 126, 134], "PBEsol": [63.5, 129, 146], "LDA": [128, 247, 309]}, "optical_permittivity_along_a_b_c": {"PBEsol on the r²SCAN+rVV10 structure": [6.11, 6.11, 6.14], "PBEsol": [6.09, 6.09, 6.18], "LDA": [6.3, 6.3, 6.37]}, "normal to the layers": {"static_permittivity's_numerical_range": {"r²SCAN+rVV10": [98.4, 107], "PBEsol": [123, 136], "LDA": [254, 315]}, "permittivity_between_fields_of_±1_MV_per_cm": {"r²SCAN+rVV10": 265, "PBEsol": 262, "LDA": 233}, "polarisation_gained_in_each_field_uC_per_cm2": {"r²SCAN+rVV10": [40.38, 6.29], "PBEsol": [38.81, 7.39], "LDA": [10.48, 30.59]}, "energy_stored_in_each_field_J_per_cm3": {"r²SCAN+rVV10": [3.63, 2.8], "PBEsol": [3.72, 3.27], "LDA": [4.17, 5.27]}}, "soft_mode_along_a_b_c_per_cm": {"r²SCAN+rVV10": [104, 104, 139], "PBEsol": [95, 95, 125], "LDA": [88, 88, 89]}, "its_share_of_the_ions'_permittivity": {"r²SCAN+rVV10": [0.15, 0.15, 0.66], "PBEsol": [0.15, 0.15, 0.73], "LDA": [0.41, 0.41, 0.74]}, "the_cell's_lowest_and_highest_optical_vibration_per_cm": {"PBEsol": [93, 801]}, "gap_eV": {"r²SCAN+rVV10": 2.52, "PBEsol": 2.11, "LDA": 1.95, "HSE06": 3.63, "dielectric-dependent hybrid": 3.59}, "dielectric-dependent_hybrid's_share_of_exact_exchange": 0.163, "space_group": {"r²SCAN+rVV10": "Cm, with a polar distortion", "PBEsol": "Cm, with a polar distortion", "LDA": "Cm, with a polar distortion"}, "a_b_c_A": {"r²SCAN+rVV10": [3.951, 3.951, 3.949], "PBEsol": [3.943, 3.943, 3.936], "LDA": [3.903, 3.903, 3.897]}, "angles_deg": {"r²SCAN+rVV10": [89.9, 89.9, 89.9], "PBEsol": [89.9, 89.9, 89.9], "LDA": [90.0, 90.0, 90.0]}, "volume_per_formula_unit_A3": {"r²SCAN+rVV10": 61.64, "PBEsol": 61.2, "LDA": 59.37}, "mean_polar_shift_of_Ti_along_a_b_c_A": {"r²SCAN+rVV10": [-0.076, -0.076, -0.076], "PBEsol": [-0.08, -0.08, -0.07], "LDA": [-0.054, -0.054, 0.042]}, "polarisation_of_the_ions'_shifts_by_formal_charges_uC_per_cm2": {"r²SCAN+rVV10": 18.1, "PBEsol": 18.8, "LDA": 12.7}, "mean_angle_at_the_anions_that_join_octahedra_deg": {"r²SCAN+rVV10": 174.0, "PBEsol": 173.8, "LDA": 175.8}, "what_explains_them_in_r²SCAN+rVV10": {"by_element": {"Sr": {"mean_bond_A": 2.755, "shortest_bond_A": 2.679, "coordination": 11.8, "largest_shift_A": 0.1, "mean_PBEsol_born_charge_along_a_b_c_e": [2.56, 2.56, 2.6]}, "Ba": {"mean_bond_A": 2.822, "shortest_bond_A": 2.755, "coordination": 11.9, "largest_shift_A": 0.07, "mean_PBEsol_born_charge_along_a_b_c_e": [2.8, 2.8, 2.75]}, "Ti": {"mean_bond_A": 1.954, "shortest_bond_A": 1.863, "coordination": 5.6, "largest_shift_A": 0.16, "mean_PBEsol_born_charge_along_a_b_c_e": [6.68, 6.68, 6.71]}, "O": {"largest_shift_A": 0.07, "mean_PBEsol_born_charge_along_a_b_c_e": [-3.12, -3.12, -3.13]}}, "framework's_bonds": {"ideal": 48, "lost": 0, "new": 0}, "valence_edge": {"over_the_mean_potential_at_the_oxygen_cores_eV": 122.14, "elements'_shares": {"O": 0.99}}, "conduction_edge": {"over_the_mean_potential_at_the_oxygen_cores_eV": 124.66, "elements'_shares": {"Ti": 0.91, "O": 0.07}}}, "changes": {"from": "perovskite SrTiO₃, stress-free", "1000 over the mean static permittivity": {"r²SCAN+rVV10": 7.9, "PBEsol": 5.8, "LDA": 2.9, "methods_agree_on_the_sign": "yes"}, "the gap, in eV": {"r²SCAN+rVV10": 0.14, "PBEsol": -0.01, "LDA": -0.03, "HSE06": 0.14, "dielectric-dependent hybrid": 0.17, "methods_agree_on_the_sign": "no"}}, "r²SCAN+rVV10_structure": {"cell_A": [[7.901, 0.006, 0.007], [0.006, 7.901, 0.007], [0.007, 0.007, 7.899]], "fractional_positions": {"Sr": "0.9958 0.9958 0.9965; 0.9958 0.4958 0.9965; 0.4958 0.9958 0.9965; 0.4958 0.4958 0.9965", "Ba": "0.9979 0.9979 0.4977; 0.9979 0.4979 0.4977; 0.4979 0.9979 0.4977; 0.4979 0.4979 0.4977", "Ti": "0.2439 0.2439 0.2383; 0.2432 0.2432 0.7488; 0.2439 0.7439 0.2383; 0.2432 0.7432 0.7488; 0.7439 0.2439 0.2383; 0.7432 0.2432 0.7488; 0.7439 0.7439 0.2383; 0.7432 0.7432 0.7488", "O": "0.2541 0.2541 0.0027; 0.0041 0.2527 0.2442; 0.2527 0.0041 0.2442; 0.2516 0.2516 0.5057; 0.0041 0.2524 0.7610; 0.2524 0.0041 0.7610; 0.2541 0.7541 0.0027; 0.0041 0.7527 0.2442; 0.2527 0.5041 0.2442; 0.2516 0.7516 0.5057; 0.0041 0.7524 0.7610; 0.2524 0.5041 0.7610; 0.7541 0.2541 0.0027; 0.5041 0.2527 0.2442; 0.7527 0.0041 0.2442; 0.7516 0.2516 0.5057; 0.5041 0.2524 0.7610; 0.7524 0.0041 0.7610; 0.7541 0.7541 0.0027; 0.5041 0.7527 0.2442; 0.7527 0.5041 0.2442; 0.7516 0.7516 0.5057; 0.5041 0.7524 0.7610; 0.7524 0.5041 0.7610"}}, "notes_on_the_results": {"doubts": ["The functionals differ more than twofold on the static permittivity normal to the layers.", "In r²SCAN+rVV10, PBEsol and the LDA a field of 1 MV/cm seems to switch the cell to another polarisation or form, which may even lie slightly lower, so the permittivity between the fields includes that jump, and may not be reversible.", "In r²SCAN+rVV10, PBEsol and the LDA the cell is polar, so its permittivity may be a frozen ferroelectric's, and far from that at room temperature."]}, "run_times": ["a search with the learned potential PET-MAD, 3 runs (20 to 40 atoms): 81 to 165 s each on 16 vCPUs (AMD EPYC).", "PBEsol relaxation in VASP, 2 runs (40 atoms): 332 to 408 s each on 32 vCPUs (AMD EPYC).", "PBEsol forces on displaced atoms in VASP, 3 runs (40 atoms): 1,179 to 1,813 s each on 32 vCPUs (AMD EPYC, Intel Xeon).", "r²SCAN+rVV10 relaxation in VASP, 2 runs (40 atoms): 903 to 1,668 s each on 32 vCPUs (AMD EPYC, Intel Xeon).", "PBEsol permittivity and Born charges by perturbation theory in VASP, 2 runs (40 atoms): 2,134 to 2,192 s each on 32 vCPUs (AMD EPYC, Intel Xeon).", "r²SCAN+rVV10 forces on displaced atoms in VASP, 3 runs (40 atoms): 1,103 to 1,348 s each on 32 vCPUs (AMD EPYC).", "r²SCAN+rVV10 relaxation under constant forces in VASP, 4 runs (40 atoms): 1,247 to 1,516 s each on 32 vCPUs (AMD EPYC).", "r²SCAN+rVV10 levels on a fine mesh in VASP (40 atoms): 741 s on 32 vCPUs (AMD EPYC).", "PBEsol relaxation under constant forces in VASP, 2 runs (40 atoms): 573 to 1,000 s each on 32 vCPUs (AMD EPYC).", "PBEsol levels on a fine mesh in VASP, 2 runs (40 atoms): 594 to 721 s each on 32 vCPUs (AMD EPYC).", "LDA relaxation in VASP (40 atoms): 1,155 s on 32 vCPUs (AMD EPYC).", "LDA forces on displaced atoms in VASP, 2 runs (40 atoms): 353 to 959 s each on 32 vCPUs (AMD EPYC).", "LDA permittivity and Born charges by perturbation theory in VASP (40 atoms): 2,352 s on 32 vCPUs (AMD EPYC).", "LDA relaxation under constant forces in VASP, 2 runs (40 atoms): 446 to 466 s each on 32 vCPUs (Intel Xeon).", "LDA levels on a fine mesh in VASP (40 atoms): 382 s on 32 vCPUs (Intel Xeon).", "HSE06 single point in VASP, 3 runs (20 to 40 atoms): 371 to 1,385 s each on 32 vCPUs (AMD EPYC).", "dielectric-dependent hybrid single point in VASP (40 atoms): 1,166 s on 32 vCPUs (AMD EPYC).", "PBEsol relaxation in VASP, 6 runs (20 atoms): 125 to 316 s each on 16 vCPUs (AMD EPYC, Intel Xeon).", "PBEsol forces on displaced atoms in VASP, 4 runs (20 atoms): 767 to 1,289 s each on 16 vCPUs (AMD EPYC).", "r²SCAN+rVV10 relaxation in VASP, 3 runs (20 atoms): 293 to 1,237 s each on 16 vCPUs (AMD EPYC).", "PBEsol permittivity and Born charges by perturbation theory in VASP, 2 runs (20 atoms): 1,120 to 1,308 s each on 16 vCPUs (AMD EPYC, Intel Xeon).", "r²SCAN+rVV10 forces on displaced atoms in VASP, 5 runs (20 atoms): 593 to 859 s each on 16 vCPUs (AMD EPYC).", "LDA relaxation in VASP, 2 runs (20 atoms): 174 to 856 s each on 16 vCPUs (AMD EPYC, Intel Xeon).", "LDA forces on displaced atoms in VASP, 3 runs (20 atoms): 135 to 547 s each on 16 vCPUs (AMD EPYC).", "PBEsol levels on a fine mesh in VASP, 2 runs (20 atoms): 176 to 291 s each on 16 vCPUs (AMD EPYC)."]}